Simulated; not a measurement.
{"property": "binding energies and charge levels of a defect pair", "host": "α-quartz SiO₂", "formula": "SiO2", "space_group": "P3_221", "defect": "As on a site of Si next to a vacancy of Si", "symbol": "As_Si–v_Si", "method": "The defects' values and the gaps are calculated by DFT, and not measured. The main ones are the hybrid HSE06's, with PBE0's and r²SCAN's beside them where those were obtained. The program is the DFT code, a plane-wave PAW code, at 420 eV, with one mean-value k-point in each supercell. In every functional the cell is held at r²SCAN's lattice, and the host's sites and the distances between them are r²SCAN's. At each charge r²SCAN relaxed many starts in the small cell (sites, bonds made or broken, spins and random moves), and the best of those in the main cell. HSE06 then relaxed the best few at the charges that might be stable, with further starts where a carrier might settle on one atom. PBE0, whose gap is wider, relaxed HSE06's lowest states again. Charged cells have Kumagai and Oba's correction (Phys. Rev. B 89, 195205), by our own code, with the static permittivity. Band edges are the perfect crystal's in the same functional, a hybrid's from a coarse mesh plus r²SCAN's change to a fine one, and they aren't shifted to the measured gap. As a check of the size, r²SCAN's lowest structures were relaxed again in the large cell. There is no spin–orbit coupling, dispersion term or vibrational energy. Each run's spin is collinear and fixed. Open shells with no net spin were tried only on dangling bonds in a covalent crystal, or where some moments had turned over by themselves. Holes on separate anions were mostly tried only with parallel spins, so their net spin is undecided.", "known_error": "Against 60 measured levels of pairs, most of them in Si and none a deep one in an oxide, this method's HSE06 missed by 0.09 eV on average and by at most 0.42, so close levels or spins may be in the wrong order, and 14 of the 60 came out metastable or at or beyond a band's edge. Against 18 measured binding energies HSE06 missed by 0.21 eV on average and by at most 0.74, nearly always binding too strongly. Other functionals' values weren't checked against measurements. Levels in wide-gap oxides and nitrides are probably less sure, since they move with the share of exact exchange. The large cell moved about 95% of r²SCAN's levels and bindings by 0.09 eV or less, though it tends to move a layered host's further. Searching 61 defects again, with three times the random moves, found a lower state in HSE06 for 5 of them, by 0.2 to 0.5 eV, and at 7 of 183 stable charges.", "definitions": "The two parts are nearest neighbours of their kinds of site, except where an atom has left its site and joins them, and an interstitial lies beside its partner or on an atom beside it. A binding energy is the separate parts' energy less the pair's, so it's positive where they attract. At a fixed charge the parts share it in the cheapest way that their counted states allow, which may leave a hole (h⁺) or an electron (e⁻) to the crystal. At a given Fermi level each has its own stable charge, and electrons come and go at that level. A neutral defect is the lowest of its neutral state and its charged ones with their carriers given to the crystal, at the band's edge or self-trapped. Each charge has the lowest sites, shape and spin that were found for it, so a level may join states on unlike sites. Levels are thermodynamic. Stable charges, structures and unlabelled values are HSE06's. A level at or just beyond an edge is of a localised state, and may lie inside the real gap, above all where HSE06's is too narrow. Another functional's values are for the same charges, from its own valence band, and may lie outside its own gap. They're left out where no such state was obtained in it, or its lowest isn't counted. A state isn't counted if a carrier has over 30% of its weight spread on the far half of the atoms, so shallow, hydrogen-like levels are missing, and such a donor or acceptor shows as charged across the gap. Nor is one in which the host breaks down at an extreme charge, by joining its anions with more holes than the parts bring or by further atoms leaving their sites, though most that have a milder charge's shape do count, as do most pairs with v_O at +2. Such states weren't searched in full. A state's energy is its cell's less the perfect cell's, with its electrons exchanged at the valence band's top and no reservoir for its atoms. Its nearest atoms are in Å from its middle. An atom's moment is the spin in its share of the cell, which can be a neighbour's dangling bond's. A small v is a vacancy.", "notes_with_values_in_HSE06_unless_they_name_another_method": ["Some of these results are doubtful; see the notes after them."], "band_gap_eV": {"HSE06": 7.78, "PBE0": 8.55, "r2SCAN": 6.6}, "binding_energies": {"at_fixed_charge": [{"reaction": "As_Si(+1) + v_Si(0) → As_Si–v_Si(+1)", "binding_eV": {"HSE06": 0.88, "PBE0": 0.89, "r2SCAN": 0.97}}, {"reaction": "As_Si(+1) + v_Si(-1) → As_Si–v_Si(0)", "binding_eV": {"HSE06": 2.75, "PBE0": 2.75, "r2SCAN": 2.65, "r2SCAN_in_the_large_cell": 2.57}}, {"reaction": "As_Si(+1) + v_Si(-2) → As_Si–v_Si(-1)", "binding_eV": {"HSE06": 3.67, "PBE0": 3.67, "r2SCAN": 3.63}}, {"reaction": "As_Si(-1) + v_Si(-2) → As_Si–v_Si(-3)", "binding_eV": {"HSE06": 2.09, "PBE0": 2.08, "r2SCAN": 2.19, "r2SCAN_in_the_large_cell": 2.54}}, {"reaction": "As_Si(-1) + v_Si(-4) → As_Si–v_Si(-5)", "binding_eV": {"HSE06": -0.9, "PBE0": -0.9, "r2SCAN": -0.89, "r2SCAN_in_the_large_cell": -0.79}}], "by_fermi_level_in_HSE06": [{"fermi_level": "the valence band's top", "reaction": "As_Si(+1) + v_Si(0) → As_Si–v_Si(+1)", "doubt": "Undecided, since in HSE06 it would move by -1.7 eV with the rearranged states that aren't counted.", "binding_eV": {"HSE06": 0.88}}, {"fermi_level": "mid-gap", "reaction": "As_Si(+1) + v_Si(0) + 2 e⁻ → As_Si–v_Si(-1)", "binding_eV": {"HSE06": 2.92}}, {"fermi_level": "the conduction band's bottom", "reaction": "As_Si(-1) + v_Si(-4) → As_Si–v_Si(-5)", "binding_eV": {"HSE06": -0.9}}], "between_neutral_defects_in_HSE06": {"binding_eV": {"HSE06": 2.86}, "with_their_carriers_in_the_crystal": []}}, "stable_charges_in_HSE06": [1, 0, -1, -3, -5], "charge_transition_levels": [{"transition": "(+1/0)", "above_valence_band_eV": {"HSE06": 2.47, "PBE0": 2.87, "r2SCAN": 1.61, "r2SCAN_in_the_large_cell": 1.2}, "below_conduction_band_in_HSE06_eV": 5.31}, {"transition": "(0/-1)", "above_valence_band_eV": {"HSE06": 3.27, "PBE0": 3.67, "r2SCAN": 2.38}, "below_conduction_band_in_HSE06_eV": 4.51}, {"transition": "(-1/-3)", "above_valence_band_eV": {"HSE06": 5.18, "PBE0": 5.57, "r2SCAN": 4.18}, "below_conduction_band_in_HSE06_eV": 2.61}, {"transition": "(-3/-5)", "above_valence_band_eV": {"HSE06": 6.91, "PBE0": 7.3, "r2SCAN": 6.02, "r2SCAN_in_the_large_cell": 5.98}, "below_conduction_band_in_HSE06_eV": 0.88}], "levels_of_metastable_charges_between": [{"transition": "(-1/-2)", "above_valence_band_eV": {"HSE06": 5.26, "r2SCAN": 4.09}, "below_conduction_band_in_HSE06_eV": 2.52}, {"transition": "(-2/-3)", "above_valence_band_eV": {"HSE06": 5.09, "r2SCAN": 4.27}, "below_conduction_band_in_HSE06_eV": 2.69}, {"transition": "(-3/-4)", "above_valence_band_eV": {"HSE06": 7.31, "r2SCAN": 6.28}, "below_conduction_band_in_HSE06_eV": 0.47}, {"transition": "(-4/-5)", "above_valence_band_eV": {"HSE06": 6.5, "r2SCAN": 5.76}, "below_conduction_band_in_HSE06_eV": 1.28}], "parts_alone": {"As_Si": {"stable_charges_in_HSE06": [1, -1], "charge_transition_levels": [{"transition": "(+1/-1)", "above_valence_band_eV": {"HSE06": 4.39, "PBE0": 4.78, "r2SCAN": 3.46, "r2SCAN_in_the_large_cell": 3.47}, "below_conduction_band_in_HSE06_eV": 3.39}], "levels_of_metastable_charges_between": [{"transition": "(+1/0)", "above_valence_band_eV": {"HSE06": 4.45, "PBE0": 4.84, "r2SCAN": 3.43, "r2SCAN_in_the_large_cell": 3.41}, "below_conduction_band_in_HSE06_eV": 3.34}, {"transition": "(0/-1)", "above_valence_band_eV": {"HSE06": 4.33, "PBE0": 4.72, "r2SCAN": 3.5, "r2SCAN_in_the_large_cell": 3.53}, "below_conduction_band_in_HSE06_eV": 3.45}]}, "v_Si": {"stable_charges_in_HSE06": [0, -2, -3, -4], "charge_transition_levels": [{"transition": "(0/-2)", "above_valence_band_eV": {"HSE06": 4.26, "PBE0": 4.66, "r2SCAN": 3.32}, "below_conduction_band_in_HSE06_eV": 3.52}, {"transition": "(-2/-3)", "above_valence_band_eV": {"HSE06": 5.4, "PBE0": 5.79, "r2SCAN": 4.24, "r2SCAN_in_the_large_cell": 4.29}, "below_conduction_band_in_HSE06_eV": 2.39}, {"transition": "(-3/-4)", "above_valence_band_eV": {"HSE06": 5.43, "PBE0": 5.83, "r2SCAN": 4.71, "r2SCAN_in_the_large_cell": 4.36}, "below_conduction_band_in_HSE06_eV": 2.35}], "levels_of_metastable_charges_between": [{"transition": "(0/-1)", "above_valence_band_eV": {"HSE06": 4.34, "PBE0": 4.73, "r2SCAN": 3.29}, "below_conduction_band_in_HSE06_eV": 3.44}, {"transition": "(-1/-2)", "above_valence_band_eV": {"HSE06": 4.19, "PBE0": 4.59, "r2SCAN": 3.35, "r2SCAN_in_the_large_cell": 3.59}, "below_conduction_band_in_HSE06_eV": 3.59}]}}, "states": [{"method": "HSE06", "charge": 1, "stable_for_fermi_levels_eV": [0.0, 2.47], "net_spin_μB": 2, "structure": "One O lies between the sites, with 2 Si at 1.67 Å. One Si lies between the sites, with 4 O at 1.57 to 1.80 Å. One As lies on a 4-fold site of Si, with 4 O at 1.60 to 1.72 Å. One O lies 0.92 Å from a 2-fold site of O, with 1 O at 1.19 Å. A 2-fold site of O is empty, 1.76 Å from the O, 4.80 Å from the Si and 3.94 Å from the As. A 4-fold site of Si is empty, 4.43 Å from the O, 1.52 Å from the Si and 4.37 Å from the As. A 4-fold site of Si is empty, 1.69 Å from the O, 4.56 Å from the Si and 2.98 Å from the As. A 2-fold site of O is empty, 1.34 Å from the O, 5.70 Å from the Si and 4.00 Å from the As. Its largest moments, in μB, are 1.01 on O and 0.97 on O.", "energy_eV": {"HSE06": -3567.938}, "of_which_Kumagai_Oba_correction_eV": 0.301, "nearest_atoms": ["O 1.89 -1.31 0.50", "Si -1.84 2.27 -2.27", "O -0.05 0.32 -0.72", "As -1.87 -0.67 2.44", "O 0.49 1.12 -0.02", "Si 2.76 -1.11 1.91", "O -2.22 0.78 -2.62", "O -2.31 2.73 -0.82", "O -0.31 2.63 -2.53", "O -0.36 -0.90 1.99", "Si 1.90 -2.39 -0.78", "O -2.67 -2.09 2.95", "O -2.91 -0.09 1.21", "O -2.12 0.46 3.71", "O -2.73 3.30 -3.46", "O 0.63 -3.10 -1.62", "O 2.89 0.29 2.80", "O 2.75 -1.75 -1.99", "Si 0.41 -4.30 -2.74", "O -3.12 -0.72 -4.55", "O 2.70 2.24 4.60", "O -0.05 -5.66 -2.00"], "next_state_found": {"method": "HSE06", "higher_by_eV": {"HSE06": 0.77}, "net_spin_μB": 0, "structure": "One O lies between the sites, with 2 O at 1.40 to 1.43 Å. One O lies between the sites, with 2 Si at 1.69 Å. One As lies on a 4-fold site of Si, with 4 O at 1.66 to 1.75 Å. One O lies 0.75 Å from a 2-fold site of O, with 2 Si at 1.66 to 1.68 Å. A 2-fold site of O is empty, 2.76 Å from the O, 1.77 Å from the O and 4.06 Å from the As. A 4-fold site of Si is empty, 1.33 Å from the O, 1.67 Å from the O and 3.09 Å from the As. A 2-fold site of O is empty, 2.36 Å from the O, 1.30 Å from the O and 4.15 Å from the As."}}, {"method": "HSE06", "charge": 0, "stable_for_fermi_levels_eV": [2.47, 3.27], "net_spin_μB": 1, "structure": "One O lies between the sites, with 2 Si at 1.67 Å. One As lies on a 4-fold site of Si, with 4 O at 1.59 to 1.72 Å. One O lies 0.75 Å from a 2-fold site of O, with 1 O at 1.32 Å. A 2-fold site of O is empty, 1.71 Å from the O, 3.96 Å from the As and 2.95 Å from the O. A 4-fold site of Si is empty, 1.66 Å from the O, 3.00 Å from the As and 1.77 Å from the O. A 2-fold site of O is empty, 1.34 Å from the O, 4.03 Å from the As and 2.26 Å from the O. Its largest moments, in μB, are 0.72 on O and 0.27 on O.", "energy_eV": {"HSE06": -3565.466}, "of_which_Kumagai_Oba_correction_eV": 0, "nearest_atoms": ["O -0.02 1.76 -0.51", "O 1.31 -0.79 -0.30", "As -2.46 -0.21 1.72", "O -0.76 1.03 -1.32", "Si 2.17 -0.56 1.12", "O -0.95 -0.52 1.31", "Si 1.29 -1.91 -1.53", "O -3.34 -1.59 2.24", "O -3.47 0.38 0.47", "O -2.69 0.95 2.97", "O 2.30 0.82 2.07", "O 0.02 -2.67 -2.34", "Si -0.19 -3.86 -3.47", "O -0.66 -5.23 -2.75"], "next_state_found": {"method": "HSE06", "higher_by_eV": {"HSE06": 0.32}, "net_spin_μB": 1, "structure": "One Si lies between the sites, with 4 O at 1.60 to 1.63 Å. One O lies between the sites, with 1 O at 1.44 Å and 1 Si at 1.69 Å. One As lies on a 4-fold site of Si, with 4 O at 1.60 to 1.72 Å. One O lies between the sites, with 2 Si at 1.62 to 1.63 Å. A 4-fold site of Si is empty, 1.54 Å from the Si and 5.64 Å from the O. A 2-fold site of O is empty, 6.51 Å from the Si, 3.67 Å from the O and 6.54 Å from the As. A 4-fold site of Si is empty, 3.02 Å from the Si and 1.32 Å from the O. A 2-fold site of O is empty, 4.41 Å from the Si, 1.31 Å from the O and 6.36 Å from the As. Its largest moments, in μB, are 0.91 on O."}}, {"method": "HSE06", "charge": -1, "stable_for_fermi_levels_eV": [3.27, 5.18], "net_spin_μB": 0, "structure": "One O lies between the sites, with 2 Si at 1.61 to 1.62 Å. One Si lies between the sites, with 4 O at 1.60 to 1.63 Å. One O lies between the sites, with 2 Si at 1.60 to 1.63 Å. One O lies between the sites, with 1 O at 1.44 Å and 1 Si at 1.68 Å. One O lies between the sites, with 2 Si at 1.58 to 1.80 Å. One As lies on a 4-fold site of Si, with 4 O at 1.60 to 1.71 Å. One O lies between the sites, with 2 Si at 1.62 Å. A 4-fold site of Si is empty, 1.72 Å from the Si and 2.47 Å from the O. A 2-fold site of O is empty, 1.72 Å from the Si and 1.15 Å from the O. A 2-fold site of O is empty, 6.44 Å from the O, 2.64 Å from the Si and 1.55 Å from the O. A 2-fold site of O is empty, 1.66 Å from the O, 6.29 Å from the Si and 6.36 Å from the O. A 2-fold site of O is empty, 1.12 Å from the O. A 4-fold site of Si is empty, 5.63 Å from the O, 2.74 Å from the Si and 2.44 Å from the O. A 2-fold site of O is empty, 4.07 Å from the O, 4.14 Å from the Si and 3.87 Å from the O.", "energy_eV": {"HSE06": -3562.192}, "of_which_Kumagai_Oba_correction_eV": 0.384, "nearest_atoms": ["O 4.46 -0.60 1.25", "Si -2.30 -1.11 -2.40", "O -2.68 0.21 -1.58", "O -0.74 -0.52 1.24", "O -1.35 2.08 -0.06", "As 1.47 3.58 5.36", "O 1.89 -0.99 0.57", "Si 3.41 -0.72 0.04", "Si 0.80 -0.94 1.75", "Si -2.23 1.76 -1.34", "Si 5.94 -0.88 1.85", "O -1.79 -1.50 1.36", "O -4.42 -0.39 -4.96", "O -1.80 -0.90 -3.92", "O -3.57 -2.10 -2.49", "O -1.09 -1.80 -1.55", "O 0.64 4.91 4.73", "O 1.30 2.38 4.16", "O 0.41 3.01 6.58", "O -5.26 3.37 0.70", "Si -1.22 3.16 1.37", "O -2.66 3.91 0.96"], "next_state_found": {"method": "HSE06", "higher_by_eV": {"HSE06": 0.38}, "net_spin_μB": 0, "structure": "One O lies between the sites, with 1 O at 1.46 Å and 1 Si at 1.75 Å. One As lies on a 4-fold site of Si, with 4 O at 1.59 to 1.72 Å. A 4-fold site of Si is empty, 1.67 Å from the O and 3.04 Å from the As. A 2-fold site of O is empty, 1.14 Å from the O and 3.53 Å from the As. The two empty sites are 1.62 Å apart. Those two atoms are 3.83 Å apart. Of the host's other atoms, these have drawn together: O–Si from 3.53 to 1.78 Å."}}, {"method": "HSE06", "charge": -2, "stable_for_fermi_levels_eV": null, "net_spin_μB": 1, "structure": "One Si lies between the sites, with 4 O at 1.60 to 1.62 Å. One O lies between the sites, with 2 Si at 1.60 to 1.62 Å. One O lies between the sites, with 2 Si at 1.58 to 1.79 Å. One As lies on a 4-fold site of Si, with 4 O at 1.60 to 1.72 Å. A 4-fold site of Si is empty, 1.68 Å from the Si, 2.42 Å from the O and 5.10 Å from the O. A 2-fold site of O is empty, 1.70 Å from the Si, 1.08 Å from the O and 3.68 Å from the O. A 2-fold site of O is empty, 2.68 Å from the Si, 1.60 Å from the O and 1.46 Å from the O. A 4-fold site of Si is empty, 2.78 Å from the Si, 2.50 Å from the O and 2.74 Å from the O. Its largest moments, in μB, are 0.59 on O and 0.36 on O.", "energy_eV": {"HSE06": -3556.93}, "of_which_Kumagai_Oba_correction_eV": 1.547}, {"method": "HSE06", "charge": -3, "stable_for_fermi_levels_eV": [5.18, 6.91], "net_spin_μB": 0, "structure": "One Si lies between the sites, with 4 O at 1.60 to 1.62 Å. One O lies between the sites, with 2 Si at 1.60 to 1.62 Å. One O lies between the sites, with 2 Si at 1.58 to 1.82 Å. One As lies on a 4-fold site of Si, with 4 O at 1.59 to 1.74 Å. A 4-fold site of Si is empty, 1.68 Å from the Si, 2.41 Å from the O and 5.09 Å from the O. A 2-fold site of O is empty, 1.71 Å from the Si, 1.07 Å from the O and 3.67 Å from the O. A 2-fold site of O is empty, 2.69 Å from the Si, 1.62 Å from the O and 1.44 Å from the O. A 4-fold site of Si is empty, 2.78 Å from the Si, 2.51 Å from the O and 2.70 Å from the O.", "energy_eV": {"HSE06": -3551.838}, "of_which_Kumagai_Oba_correction_eV": 3.267, "nearest_atoms": ["Si -0.54 -1.10 -1.23", "O -0.89 0.27 -0.49", "O 0.54 2.08 1.06", "As 3.10 -0.80 2.75", "Si -0.36 1.77 -0.20", "O 2.48 -0.31 1.36", "O 0.03 -0.94 -2.74", "O -1.82 -2.07 -1.33", "O 0.62 -1.80 -0.35", "O 2.69 -2.28 3.50", "O 3.15 0.26 4.09", "O 4.79 -1.11 2.48", "O -2.56 -0.25 -3.82", "Si 0.68 3.16 2.52", "O -0.09 -1.26 2.68"], "next_state_found": {"method": "HSE06", "higher_by_eV": {"HSE06": 0.27}, "net_spin_μB": 0, "structure": "One Si lies between the sites, with 4 O at 1.60 to 1.62 Å. One O lies between the sites, with 2 Si at 1.60 to 1.62 Å. One O lies between the sites, with 2 Si at 1.58 to 1.80 Å. One As lies on a 4-fold site of Si, with 4 O at 1.60 to 1.72 Å. A 4-fold site of Si is empty, 1.69 Å from the Si, 2.40 Å from the O and 5.10 Å from the O. A 2-fold site of O is empty, 1.70 Å from the Si, 1.04 Å from the O and 3.68 Å from the O. A 2-fold site of O is empty, 2.66 Å from the Si, 1.64 Å from the O and 1.43 Å from the O. A 4-fold site of Si is empty, 2.76 Å from the Si, 2.55 Å from the O and 2.68 Å from the O."}}, {"method": "HSE06", "charge": -4, "stable_for_fermi_levels_eV": null, "net_spin_μB": 1, "structure": "One Si lies between the sites, with 4 O at 1.59 to 1.62 Å. One O lies between the sites, with 1 As at 1.76 Å, 1 Si at 1.83 Å and 1 O at 2.38 Å. One O lies between the sites, with 2 Si at 1.58 to 1.85 Å. One As lies 0.71 Å from a 4-fold site of Si, with 4 O at 1.76 to 1.99 Å. A 4-fold site of Si is empty, 1.56 Å from the Si, 5.34 Å from the O and 5.01 Å from the O. A 2-fold site of O is empty, 2.75 Å from the Si, 3.09 Å from the O and 1.36 Å from the O. A 4-fold site of Si is empty, 2.88 Å from the Si, 1.95 Å from the O and 2.65 Å from the O. Its largest moments, in μB, are 0.38 on As, 0.23 on O and 0.21 on O.", "energy_eV": {"HSE06": -3544.523}, "of_which_Kumagai_Oba_correction_eV": 5.272}, {"method": "HSE06", "charge": -5, "stable_for_fermi_levels_eV": [6.91, 7.78], "net_spin_μB": 0, "structure": "One O lies between the sites, with 2 Si at 1.66 to 1.73 Å. One Si lies between the sites, with 4 O at 1.60 to 1.63 Å. One O lies between the sites, with 2 Si at 1.60 to 1.62 Å. One O lies between the sites, with 2 Si at 1.69 to 1.76 Å. One O lies between the sites, with 2 Si at 1.58 to 1.82 Å. One As lies 0.35 Å from a 4-fold site of Si, with 3 O at 1.75 to 1.86 Å. A 4-fold site of Si is empty, 1.73 Å from the Si and 2.41 Å from the O. A 2-fold site of O is empty, 1.75 Å from the Si and 1.08 Å from the O. A 2-fold site of O is empty, 5.72 Å from the O, 2.65 Å from the Si and 1.61 Å from the O. A 2-fold site of O is empty, 1.03 Å from the O, 6.20 Å from the Si and 6.17 Å from the O. A 4-fold site of Si is empty, 5.46 Å from the O, 2.74 Å from the Si and 2.51 Å from the O. A 2-fold site of O is empty, 4.29 Å from the O, 4.13 Å from the Si and 3.93 Å from the O. Of the host's other atoms, these have drawn together: Si–Si from 3.06 to 2.56 Å.", "energy_eV": {"HSE06": -3538.025}, "of_which_Kumagai_Oba_correction_eV": 8.331, "nearest_atoms": ["O 4.49 0.51 -0.42", "Si -1.92 -1.19 -1.49", "O -2.33 0.17 -0.75", "O 2.56 0.32 0.70", "O -0.91 1.92 0.84", "As 1.59 -1.03 2.42", "Si -1.80 1.66 -0.43", "Si 3.00 1.13 -0.80", "Si 3.99 -0.55 0.85", "O -3.16 -2.21 -1.52", "O -1.39 -1.04 -3.00", "O -0.68 -1.82 -0.64", "O -4.03 -0.40 -3.98", "O -1.65 -1.36 2.16", "O 3.30 -1.34 2.24", "Si -0.75 3.04 2.27", "O 1.73 0.12 3.83", "O 1.41 -2.52 3.52"], "next_state_found": {"method": "HSE06", "higher_by_eV": {"HSE06": 0.23}, "net_spin_μB": 0, "structure": "One Si lies between the sites, with 4 O at 1.58 to 1.62 Å. One O lies between the sites, with 1 Si at 1.72 Å and 1 As at 1.76 Å. One O lies between the sites, with 2 Si at 1.58 to 1.85 Å. One As lies about midway between a 2-fold site of O and a 4-fold site of Si, both empty, with 3 O at 1.76 to 1.89 Å. A 4-fold site of Si is empty, 1.50 Å from the Si, 5.09 Å from the O and 4.98 Å from the O. A 2-fold site of O is empty, 2.85 Å from the Si, 2.96 Å from the O and 1.33 Å from the O. A 4-fold site of Si is empty, 2.96 Å from the Si, 1.82 Å from the O and 2.63 Å from the O."}}], "search": {"charges_tried": [-7, -6, -5, -4, -3, -2, -1, 0, 1, 2, 3], "r2SCAN_relaxations_in_the_small_cell": 484, "r2SCAN_relaxations_in_the_main_cell": 83, "HSE06_relaxations": 48}, "host_crystal": {"lattice": "relaxed in r²SCAN", "primitive_cell_Å": ["4.9208 0.0000 0.0000", "-2.4604 4.2615 0.0000", "0.0000 0.0000 5.4165"], "atoms_Å": ["Si 2.3079 0.0000 3.6110", "Si -1.1539 1.9987 1.8055", "Si 1.3064 2.2628 0.0000", "O -1.0889 3.1153 2.9720", "O 0.3069 1.7608 1.1665", "O 0.7820 3.6469 4.7775", "O 3.2424 0.6146 2.4444", "O 1.3715 1.1462 4.2499", "O 2.7673 2.5007 0.6389"], "static_permittivity_in_r2SCAN_xx_yy_zz": [4.4, 4.4, 4.6], "supercells": {"small": {"atoms": 72, "nearest_image_Å": 10.1}, "main": {"atoms": 144, "nearest_image_Å": 13, "matrix": [[-2, 1, 0], [-2, -3, 0], [2, 1, 2]], "k_point": [0.23, -0.23, -0.25]}, "large": {"atoms": 288, "nearest_image_Å": 16.9}}}, "notes_on_the_results": {"notes_with_values_in_HSE06_unless_they_name_another_method": ["As_Si–v_Si(+1) moves, in r²SCAN, by +0.33 eV in the large cell, so its energy isn't converged with the size.", "As_Si–v_Si(-1) has rearranged so that its parts' sites are far apart, against 3.06 Å for the nearest such sites, so its binding and levels aren't those of a plain pair on nearest sites. One on neighbouring sites was 0.38 eV higher.", "As_Si–v_Si(-1) has more of the host's atoms off their sites than at -3, so its further carriers may be held by the rearranged host as much as by the defect.", "As_Si–v_Si(-3) moves, in r²SCAN, by -0.27 eV in the large cell, so its energy isn't converged with the size.", "As_Si–v_Si(-3) has a charge correction of 3.3 eV, so its energy is less sure.", "As_Si–v_Si(-3) fits a point charge poorly, so its correction may be off by 0.2 eV, by a rough estimate.", "As_Si–v_Si(-5) is metastable: in r²SCAN the same atoms are 0.45 eV lower as another defect, which isn't counted and wasn't itself searched. There: One O lies between the sites, with 2 Si at 1.66 to 1.78 Å. One O lies between the sites, with 2 Si at 1.59 to 1.76 Å. One O lies between the sites, with 1 Si at 1.59 Å and 1 As at 1.91 Å. One As lies 0.65 Å from a 2-fold site of O, with 4 O at 1.85 to 2.22 Å. A 4-fold site of Si is empty, 5.68 Å from the O and 3.05 Å from the O. A 2-fold site of O is empty, 3.98 Å from the O, 1.69 Å from the O and 1.27 Å from the O. A 4-fold site of Si is empty, 5.55 Å from the O, 3.16 Å from the O and 1.62 Å from the O. A 2-fold site of O is empty, 1.51 Å from the O, 1.05 Å from the O and 3.48 Å from the O.", "As_Si–v_Si(-5) has more of the host's atoms off their sites than at -3, so its further carriers may be held by the rearranged host as much as by the defect.", "As_Si–v_Si(-5) moves, in r²SCAN, by -0.34 eV in the large cell, so its energy isn't converged with the size.", "As_Si–v_Si(-5) has a charge correction of 8.3 eV, so its energy is less sure.", "As_Si–v_Si(-5) fits a point charge poorly, so its correction may be off by 0.4 eV, by a rough estimate.", "No state of As_Si–v_Si(-6) was found, as each relaxation that ended had changed it into other defects or distorted the whole cell.", "As_Si–v_Si(+2) has a state in which atoms of the host have joined or left their sites to take the further holes, which isn't counted. It would lie under the less positive charges for a Fermi level below 0.49 eV.", "As_Si–v_Si(+3) has a state in which atoms of the host have joined or left their sites to take the further holes, which isn't counted. It would lie under the less positive charges for a Fermi level below 0.89 eV.", "v_Si(-2) has more of the host's atoms off their sites than at -4, so its further carriers may be held by the rearranged host as much as by the defect.", "v_Si(-3) has a charge correction of 3.2 eV, so its energy is less sure.", "v_Si(-3) fits a point charge poorly, so its correction may be off by 0.3 eV, by a rough estimate.", "v_Si(-4) moves, in r²SCAN, by -0.25 eV in the large cell, so its energy isn't converged with the size.", "v_Si(-4) has a charge correction of 5.5 eV, so its energy is less sure.", "v_Si(-4) fits a point charge poorly, so its correction may be off by 0.4 eV, by a rough estimate.", "v_Si(+1) has a state in which atoms of the host have joined or left their sites to take the further holes, which isn't counted. It would lie under the less positive charges for a Fermi level below 1.34 eV.", "v_Si(+2) has a state in which atoms of the host have joined or left their sites to take the further holes, which isn't counted. It would lie under the less positive charges for a Fermi level below 1.71 eV."]}, "run_times": ["search of many r²SCAN relaxations, four at a time, in the small cell, 17 runs (71 to 72 atoms): 476 to 1,796 s each on 16 vCPUs (AMD EPYC).", "r²SCAN relaxation, in the main cell, 84 runs: 29 to 525 s each on 8 vCPUs (AMD EPYC, Intel Xeon).", "HSE06 band edges, in the primitive cell (9 atoms): 14 s on 32 vCPUs (AMD EPYC).", "r²SCAN band edges, in the primitive cell, 2 runs (9 atoms): 5 to 16 s each on 32 vCPUs (AMD EPYC).", "HSE06 relaxation, in the main cell, 49 runs: 5 to 20 s each on one H100.", "r²SCAN relaxation, in the large cell: 27 s on 32 vCPUs (AMD EPYC).", "r²SCAN relaxation, in the large cell, 5 runs: 6 to 10 s each on one H100.", "PBE0 relaxation, in the main cell, 6 runs: 5 to 8 s each on one H100.", "PBE0 band edges, in the primitive cell (9 atoms): 12 s on 32 vCPUs (AMD EPYC)."]}